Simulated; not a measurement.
{"formula": "Sc6Sn2O", "space_group": "Fm-3m", "property": "surface energy and work function", "of": {"face": "(1 1 1)", "termination": "half a plane of O, with Sc3Sn at 1.30 Å beneath it as cut"}, "method": {"name": "r²SCAN on a slab", "program": "dft", "known_error": "In our r²SCAN tests on four faces of Fe and Ni, work functions were 0.25 to 1.0 eV too low, and Fe's mean surface energy matched measurement; other magnets' are untested."}, "notes": ["The slab was started in the crystal's magnetic order, and no other was tried at the face.", "The surface stress is rough: in our test on one face of a metal, it went from 0.8 to 1.9 N/m with the mesh and the thickness.", "The moments are sizes, for each element's outermost atoms, however deep those lie. Each is within a sphere whose radius is about 0.4 of its atom's shortest bond, so a change in that bond at the face changes the value by that alone.", "The cut leaves half of one plane on each side, and a face that ends in a whole plane can have very different values.", "The cut breaks 17.3 Sc–Sc (3.18 Å), 17.3 Sc–Sn (3.17 Å) and 8.6 Sc–O (2.25 Å) bonds per nm², for the two new faces together.", "The slab is bare and stoichiometric. A learned potential (PET-OMat) chose its cut and starting positions, from which r²SCAN relaxed it. A reconstruction may have been missed, and no other thickness was tried.", "The values leave out spin–orbit coupling.", "The remaining notes are on the crystal's structure and ground state.", "r²SCAN can give a metal moments that are too large, or that the real one lacks, and can choose the wrong order."], "caution": "The crystal's structure or ground state is in some doubt; see the notes after the results.", "structure": {"cell": {"a": 8.956}, "sites": [["Sc", "24e", 0.2514, 0, 0], ["Sn", "8c", 0.25, 0.25, 0.25], ["O", "4a", 0, 0, 0]], "relaxed_in": "r²SCAN", "starting_structure": "a calculated one from the Alexandria database", "slab": {"atoms": 36, "thickness_A": 10.3, "surface_cell": {"a": 6.33, "b": 10.97, "gamma": 90.0}}}, "values": {"surface_energy_J_per_m2": 0.97, "work_function_eV": 3.59, "tensile_surface_stress_averaged_over_directions_N_per_m": 0.3, "outer_atoms_move_out_from_slab_middle_A": {"O": -0.43}, "moment_within_spheres_of_topmost_atoms_μB": {"Sc": {"least": 0.19, "greatest": 0.79}}, "their_moment_within_spheres_in_the_crystal_μB": {"Sc": 0.34}}, "ground_state": {"method": "r²SCAN", "program": "dft", "energy_above_hull_meV_per_atom": 47, "magnetic_order": "ferromagnetic"}, "notes_on_the_results": {"notes": ["Another cut of this face gives 1.0 J/m², as the mean of its two sides.", "The remaining notes are on the crystal's structure and ground state.", "Another structure of this formula, one from Alexandria in space group P-3m1, lies 41 meV per atom below the crystal."]}, "run_times": {"this_property": ["The learned potential PET-OMat, first guess at the structure, which DFT may not use (9 atoms): 15 s on 4 vCPUs (Intel Xeon).", "The learned potential PET-OMat, screening and relaxations of candidate slabs, 3 runs (at most 96 atoms): from 35 s (1 face) to 1.7 min (7 faces) on 16 vCPUs (AMD EPYC), summing to 3.0 min.", "r²SCAN relaxation in a fixed cell, 5 runs (spin-polarised, cell with vacuum): from 65 s (36 atoms, 24 k-points, 6 steps) to 5.2 min (36 atoms, 30 k-points, 5 steps) on 16 vCPUs, summing to 12 min.", "r²SCAN single point, 8 runs (spin-polarised): from 42 s (27 atoms, 81 k-points, cell with vacuum) to 4.3 min (18 atoms, 585 k-points) on 16 vCPUs, summing to 18 min.", "r²SCAN single point (9 atoms, 1,053 k-points, spin-polarised): 2.1 min on 4 vCPUs (Intel Xeon).", "Together these used 8.9 vCPU-hours.", "These runs were for 5 cuts of its faces together."]}}